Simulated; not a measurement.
{"formula": "Al7C3N3", "space_group": "P6_3mc", "property": "pair of antisites", "of": {"defect": "C and N on each other's sites", "charge": 0}, "method": {"name": "r²SCAN supercell, relaxed in a fixed cell", "program": "dft", "known_error": "It wasn't checked against measurement; in seven tests a larger cell changed it by up to 0.34 eV, and may change it by more where the two atoms aren't neighbours or leave their sites."}, "notes": ["Two nearby atoms of unlike elements, from among C and N, were exchanged in a supercell of 182 atoms that repeats every 8.6 Å, and all atoms were relaxed in the fixed cell.", "An element's sites are numbered in the order in which the structure lists them."], "values": {"energy_to_exchange_two_nearby_atoms_eV": -1.68}, "structure": {"cell": {"a": 3.232, "c": 31.858}, "sites": [["Al", "2a", 0, 0, 0], ["Al", "2a", 0, 0, 0.1302], ["Al", "2a", 0, 0, 0.2807], ["Al", "2b", "1/3", "2/3", 0.0726], ["Al", "2b", "1/3", "2/3", 0.2019], ["Al", "2b", "1/3", "2/3", 0.3589], ["Al", "2b", "1/3", "2/3", 0.9206], ["C", "2a", 0, 0, 0.0601], ["C", "2a", 0, 0, 0.3888], ["C", "2b", "1/3", "2/3", 0.1409], ["N", "2a", 0, 0, 0.2231], ["N", "2b", "1/3", "2/3", 0.3012], ["N", "2b", "1/3", "2/3", 0.9773]], "relaxed_in": "r²SCAN", "starting_structure": "a measured one from the Crystallography Open Database"}, "ground_state": {"method": "r²SCAN", "program": "dft", "energy_above_hull_meV_per_atom": 110, "magnetic_order": "none"}, "notes_on_the_results": {"notes": ["The cheapest pair is C1–N2 (7.91 Å), whose exchange takes −1.68 eV. Since that is below zero, the crystal is lower with some atoms exchanged than in this order.", "The mean distance to the atoms that were nearest to each site goes from 1.91 to 1.87 Å with N on C1's site (4 Al) and from 1.94 to 1.94 Å with C on N2's site (4 Al). The only distance that shortens by 0.4 Å or more, to under 3.6 Å, is Al–N, from 2.96 to 2.37 Å.", "A learned potential (PET-OMat) gave DFT its first guesses, and found no other low minimum by pushing the atoms around this pair, leaving aside any in which it goes back. Also relaxed: C3–N2 (5.11 Å), 0.06 eV higher; C3–N3 (5.21 Å), 0.19 eV higher; C1–N3 (3.23 Å), 0.48 eV higher; C1–N1 (5.19 Å), 0.71 eV higher; C3–N1 (3.22 Å), 1.17 eV higher. Part of that comparison is only on the relaxation's coarser k-points. Further pairs were relaxed only with that potential, which puts C2–N2 (3.36 Å), C2–N3 (3.38 Å) and C2–N1 (5.28 Å) higher, though it can misrank them. The relaxation kept any symmetry that the pair has, which may be all that stops its atoms from going back."]}, "run_times": {"this_property": ["Choice of a supercell: 1 s on 16 vCPUs (AMD EPYC).", "The learned potential PET-OMat, relaxations of a supercell with an antisite pair (182 atoms, 9 defect positions): 84 s on 16 vCPUs (AMD EPYC).", "r²SCAN relaxation in a fixed cell, 7 runs (182 atoms, 16 k-points): from 59 s (4 steps) to 3.2 min (5 steps) on 16 vCPUs (AMD EPYC), summing to 15 min.", "r²SCAN single point, 3 runs: from 77 s (26 atoms, 686 k-points) to 12 min (182 atoms, 98 k-points) on 16 vCPUs, summing to 17 min.", "r²SCAN single point (26 atoms, 112 k-points): 25 s on 4 vCPUs (AMD EPYC).", "Together these used 9.0 vCPU-hours.", "Its runs, timed or not, include those on the perfect crystal."]}}